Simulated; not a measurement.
{"formula": "YF3", "space_group": "Pnma", "property": "relaxed structure and ground state", "method": {"name": "optB86b-vdW", "program": "VASP 6.6.1", "in_general": "The crystal is relaxed with density functional theory in VASP, a plane-wave PAW code, using optB86b-vdW, a nonlocal van der Waals functional, with spin. DFT starts from a learned potential's guess (PET-MAD or PET-OMat) where that lies near the starting structure, and from the starting structure too where the guess goes far. A few collinear magnetic orders are tried wherever a moment survives, and the relaxation keeps the starting symmetry unless such an order lowers it. All this is at 0 K, for perfectly ordered crystals, without zero-point energy, spin–orbit coupling or a Hubbard U. VASP gives the energies, forces and stresses, and our own optimiser moves the atoms and the cell, with the stress corrected for the finite cutoff."}, "values": {"volume_Å3_per_atom": 12.05, "density_g_per_cm3": 5.03, "formation_energy_eV_per_atom": -4.314, "band_gap_eV": 7.9, "least_direct_gap_eV": 7.9, "magnetic_order": "none"}, "structure": {"cell": {"a": 6.365, "b": 6.88, "c": 4.402}, "sites": [["Y", "4c", 0.1304, 0.25, 0.0618], ["F", "4c", 0.4766, 0.25, 0.9097], ["F", "8d", 0.1657, 0.5629, 0.878]], "relaxed_in": "optB86b-vdW", "starting_structure": "a measured one from the Crystallography Open Database", "before_relaxation": {"space_group": "Pnma", "cell": {"a": 6.353, "b": 6.85, "c": 4.393}, "sites": [["Y", "4c", 0.134, 0.25, 0.059], ["F", "4c", 0.472, 0.25, 0.899], ["F", "8d", 0.165, 0.56, 0.863]]}}, "measured": ["Measured at an unlisted temperature: a = 6.353 Å, b = 6.850 Å and c = 4.393 Å (Zalkin and Templeton, Journal of the American Chemical Society 75, 2453, 1953; COD 4124705). The relaxed volume is 0.8% larger. In the measured cell, the relaxed fractional coordinates put every atom within 0.07 Å of its measured place."], "notes_on_the_results": {"notes": ["Relaxed YF₃: space group Pnma, 16 atoms in the primitive cell, 12.05 Å³ per atom, 5.03 g/cm³", "Neighbours: Y has 9 F at 2.29 to 2.52 Å. F1 has 3 Y (1 at 2.29, 1 at 2.30 and 1 at 2.52 Å). F2 has 3 Y (2 at 2.30 and 1 at 2.31 Å). The shortest Y–Y distance is 3.59 Å.", "Formation energy: −4.314 eV per atom, from hcp Y (space group P6_3/mmc) and F₂ molecules.", "Magnetism: no moments survive from a start with parallel spins.", "Band gap (optB86b-vdW): 7.90 eV, direct, at the zone-boundary point k = (0, 0, 0.5). Here k is in the reciprocal axes of the conventional cell."]}, "run_times": {"this_calculation": ["VASP, optB86b-vdW single point, 2 runs (16 atoms): 56 s (120 k-points) and 71 s (24 k-points, spin-polarised, light settings) on 32 vCPUs (AMD EPYC).", "The learned potential PET-OMat, finite-difference Hessian to precondition DFT's relaxation (16 atoms): 10 s on 4 vCPUs (AMD EPYC).", "VASP, optB86b-vdW relaxation (16 atoms, 24 k-points, 12 steps): 7.1 min on 32 vCPUs (AMD EPYC).", "VASP, optB86b-vdW single point with band energies (16 atoms, 48 k-points, bands at 118 k-points): 2.3 min on 32 vCPUs (AMD EPYC).", "Together these used 6.2 vCPU-hours."]}}